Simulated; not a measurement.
{"formula": "PdAl", "space_group": "Pm-3m", "property": "relaxed structure and ground state", "method": {"name": "rVV10", "program": "VASP 6.6.1", "in_general": "The crystal is relaxed with density functional theory in VASP, a plane-wave PAW code, using rVV10, a nonlocal van der Waals functional, with spin. DFT starts from a learned potential's guess (PET-MAD or PET-OMat) where that lies near the starting structure, and from the starting structure too where the guess goes far. A few collinear magnetic orders are tried wherever a moment survives, and the relaxation keeps the starting symmetry unless such an order lowers it. All this is at 0 K, for perfectly ordered crystals, without zero-point energy, spin–orbit coupling or a Hubbard U. VASP gives the energies, forces and stresses, and our own optimiser moves the atoms and the cell, with the stress corrected for the finite cutoff."}, "structure": {"cell": {"a": 3.092}, "sites": [["Pd", "1a", 0, 0, 0], ["Al", "1b", 0.5, 0.5, 0.5]], "relaxed_in": "rVV10", "starting_structure": "a calculated one from the Materials Project", "before_relaxation": {"space_group": "Pm-3m", "cell": {"a": 3.051}, "sites": [["Pd", "1a", 0, 0, 0], ["Al", "1b", 0.5, 0.5, 0.5]]}}, "values": {"volume_Å3_per_atom": 14.78, "density_g_per_cm3": 7.49, "formation_energy_eV_per_atom": -0.819, "band_gap_eV": 0.0, "magnetic_order": "none"}, "notes_on_the_results": {"notes": ["Relaxed PdAl: space group Pm-3m, 2 atoms in the primitive cell, 14.78 Å³ per atom, 7.49 g/cm³", "Neighbours: Pd has 8 Al at 2.68 Å and 6 Pd at 3.09 Å. Al has 8 Pd at 2.68 Å and 6 Al at 3.09 Å.", "Formation energy: −0.819 eV per atom, from fcc Pd (space group Fm-3m, ferromagnetic in rVV10, unlike the real metal) and fcc Al (space group Fm-3m).", "Magnetism: no moments. No lower state came from starting with parallel spins.", "Band gap (rVV10): none, so it is a metal. The density of states at the Fermi level, averaged over about 0.1 eV, is 0.32 per eV per atom."]}, "run_times": {"this_calculation": ["VASP, rVV10 single point, 3 runs (2 atoms, light settings): from 7 s (1,372 k-points) to 12 s (256 k-points, spin-polarised) on 16 vCPUs (AMD EPYC), summing to 30 s.", "The learned potential PET-OMat, finite-difference Hessian to precondition DFT's relaxation, 2 runs (2 atoms): 7 to 9 s each on 4 vCPUs (AMD EPYC).", "VASP, rVV10 relaxation, 2 runs (2 atoms, 3 steps): 28 s (1,458 k-points) and 31 s (3,456 k-points) on 16 vCPUs.", "VASP, rVV10 single point with band energies (2 atoms, 1,458 k-points, bands at 140 k-points): 15 s on 16 vCPUs (AMD EPYC).", "Together these used 29 vCPU-minutes."]}}